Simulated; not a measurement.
{"subject": "A step of wet etching: the Si–Ge bond of SiH(OH)₂–GeH₃, attacked in water by H₂SO₅, as an oxidant, with 3 further water molecules", "context": "The cluster is a free molecule that stands for one site of SiGe, with no lattice to hold it. The etchant is met in sulfuric acid with H₂O₂. Clusters and etchants are crossed systematically, so this needn't be a workable etch, and one step's rate isn't a film's etch rate.", "cluster_smiles": "O[SiH:1](O)[GeH3:2]", "etchant_smiles": "[OH:3][O:4]S(O)(=O)=O", "numbered_atoms": "1 is the centre, 2 leaves it, and 3 or an atom like it attacks, and parts from 4. Protons on N, O, S and halogens are free to move, so the names are of the starting forms.", "total_charge": 0, "method": {"search": "A learned potential (OrbMol-v2), with a correction for the solvent that we fitted to DFT, searched at random for the complexes, intermediates and saddles, with protons passing directly or by way of the other molecules. It kept only paths on which the named etchant breaks the named bond, though a water may bind the centre too, and which leave the cluster's other bonds whole. So an attack by another of the molecules, on another bond or on a capping group may be faster. Most of that search ran on a quicker network that we taught to copy the potential, which then refined the lowest. All structures are closed shells, so no path by way of radicals, or of the solid's own electrons and holes, was searched.", "structures_and_vibrations": "B3LYP-D4 in PySCF, in a C-PCM continuum of water with SMD's radii (but at least 2 Å for metals), then converged the lowest candidates, followed each saddle downhill to both its ends by relaxations in short steps, and gave the vibrations, by differences of its forces. Its basis is def2-SVP on H to F, and def2-TZVP on heavier atoms without the main groups' f functions, with diffuse functions on N, chalcogens and halogens. Every structure, vibration and energy here is from DFT or beyond. ", "energies": "Final energies are single points by PySCF, in the def2-TZVPD basis with density fitting, in SMD's continuum of water at 25 °C, with SMD18's radii for Br and I and at least 2 Å for each metal. Elements past Kr have def2's scalar-relativistic core potentials, and there is no other relativity, no spin–orbit coupling and no counterpoise correction. The second continuum is C-PCM, with 1.2 times the van der Waals radii (1.32 Å for H, and at least 2.4 Å for metals) and no surface tensions. The values in a vacuum are on the same structures. There most ions with two or more negative charges don't bind their last electrons, which only the basis holds in. CCSD(T) is a composite estimate of its basis limit in a vacuum, with ωB97M-V's solvation energy added: Hartree–Fock in quadruple zeta, MP2's correlation extrapolated from triple and quadruple zeta (both by PySCF), and Psi4's DLPNO-CCSD(T) less its local MP2 in triple zeta, with its normal cut-offs, but for a tight one on pairs and looser ones on triples. The bases are jun-cc-pV(n+d)Z for H, B to F and Al to Cl, cc-pwCVnZ for the d block, and aug-cc-pwCVnZ less its highest diffuse shell for the heavier p block, with core potentials from Cu on. The d block's outer cores and the heavier p block's d shells are correlated, and other cores are frozen. On 14 small reactions of ours, the local approximation was 0.014 eV (0.6% of their mean size) from canonical CCSD(T) on average, and at most 0.04 eV (3%), and bound every complex a little too weakly.", "charges_and_bond_orders": "Charges, Wiberg's bond orders (both in intrinsic atomic orbitals) and frontier levels are ωB97M-V's in SMD. Atoms are numbered by their lines in that point's own structure, and angles are in degrees.", "free_energies": "A free energy adds to each method's energy the zero-point and thermal terms of a rigid rotor and harmonic oscillator, with Grimme's free-rotor entropy for soft modes, at 1 mol/L. Each state is the lowest arrangement that was found for it, with no symmetry number or entropy of conformers, so values are for one bond. Changes of conformer and of hydrogen bonds, the moves of protons away from an intermediate's centre or within the reactants' and products' complexes, and a metal's uptake of water are all taken to be fast.", "barriers_and_rates": "The barrier is the largest rise in free energy along the path, from the separate reactants, their complex, or any intermediate that is reached before that rise's top. B3LYP-D4, with estimated thermal terms, judges which minima off the path are so reached. But where such a minimum seemed deep enough to raise the barrier, and its way in lay within about 30 kJ/mol of that top, ωB97M-V at 25 °C settles it for all methods. Every method's barrier is along the path that is lowest by ωB97M-V, which needn't be its own lowest. Rates are Eyring's, with no tunnelling or recrossing. The continuum is that of pure water at 25 °C at every temperature, which is a rough stand-in for a hot or concentrated bath, and its own entropy is counted in the energy. Bringing molecules together costs a gas's entropy here, so a barrier from the separate reactants probably grows too fast with temperature, by roughly 15 kJ/mol in 100 K, and these rates give no reliable activation energy."}, "known_errors": "These calculations missed their check against measurements, in every method. On 31 measured rates of molecules in water, ωB97M-V's barriers are 13 kJ/mol (17%) off on average, which is over a hundredfold in rate. It orders 49 of 53 clearly different pairs of molecules' rates rightly, but its differences are about as far off as the measured ones are large. Against 19 etch rates of Si, Ge and their compounds, each taken as one site's barrier, it's 27 kJ/mol (30%) off, and orders only 16 of 21 clear pairs rightly, so it doesn't predict selectivities. Its 22 activation energies are 30 kJ/mol (51%) too low on average. No molecule tested an oxidation, fluoride's attack on Si, or any bond of Si or Ge but Si–O, and nothing tested HfO₂, ZrO₂, a low-k film or any III–V compound but AlN. For bonds of Ge, ωB97M-V rightly makes SiGe slower than Si in TMAH, but with a barrier 40 kJ/mol (46%) too high. That of Ge in H₂O₂ is 57 (83%) too high, which wrongly makes it slower than Si there, though it really etches far faster. In our oxidations by peroxides, ωB97M-V is on average 14 kJ/mol (about 12% of the barrier) above CCSD(T) at 100 highest saddles whose O–O is over 1.7 Å, by up to 49, but on average level with it at 292 shorter ones. So a barrier with a long O–O is probably too high, and its choice between two mechanisms with unlike O–O lengths is unreliable. The products' complex is the lowest oxidised form that was found, which may lie further steps beyond the last saddle. In our own tests, three new searches in place of the one, with an earlier and less thorough way of following them up, moved 102 barriers by 4 kJ/mol (6%) on average, 13 of them by over 10, and by at most 26. Converging and vibrating the structures again in a triple-zeta basis on every atom moved 21 smaller cases' barriers by 1.2 kJ/mol (1.4%) on average, and by at most 4. The forces leave out the grid's response. Adding it, on a finer grid, moved 34 structures' free energies by 0.3 kJ/mol on average (0.4% of a typical barrier), and by at most 3.", "separate_reactants": {"about": "The zero of every level is the cluster alone at 1 mol/L, and the etchant together with its waters at 1 mol/L, each in the continuum. That leaves out the coming together of HSO₅⁻ and H₃O⁺ from a dilute bath, whose free energy is +20 kJ/mol by ωB97M-V at 1 mol/L, from three waters round each.", "cluster": {"centre": "Si2", "centre's_charge": 1.28, "centre's_neighbours": [{"atoms": "Si2–Ge4", "group": "GeH₃, which leaves", "length_ang": 2.392, "bond_order": 0.92, "charge": 0.14}, {"atoms": "Si2–O1", "group": "OH", "length_ang": 1.658, "bond_order": 0.75, "charge": -0.91, "hydrogen_bonds_accepted": 0, "angle_from_the_leaving_atom": 110}, {"atoms": "Si2–O3", "group": "OH", "length_ang": 1.658, "bond_order": 0.75, "charge": -0.91, "hydrogen_bonds_accepted": 0, "angle_from_the_leaving_atom": 111}, {"atoms": "Si2–H6", "group": "H", "length_ang": 1.477, "bond_order": 0.89, "charge": -0.18, "angle_from_the_leaving_atom": 115}], "highest_filled_eV": -9.667, "lowest_empty_eV": 0.887}, "etchant_with_its_waters": {"molecules": "HSO₅⁻ + H₃O⁺ + 2 H₂O", "highest_filled_eV": -10.793}}, "mechanism": "oxidation in several steps", "lowest_path_found": [{"point": "the reactants' complex", "molecules": "HSO₅⁻ + GeSiH₆O₂ + H₃O⁺ + 2 H₂O", "free_energy_at_25_C_kJ_per_mol": {"ωB97M-V": 14.9, "PBE0-D3(BJ)": 8.5, "r²SCAN-D4": 10.7, "LC-ωPBE-D3(BJ)": 12.9, "ωB97M-V in C-PCM": 13.3}, "energy_without_thermal_terms_by_ωB97M-V_kJ_per_mol": -43.6, "centre": "Si2", "centre's_charge": 1.22, "centre's_neighbours": [{"atoms": "Si2–Ge4", "group": "GeH₃, which leaves", "length_ang": 2.385, "bond_order": 0.95, "charge": 0.19}, {"atoms": "Si2–O1", "group": "OH", "length_ang": 1.663, "bond_order": 0.74, "charge": -0.88, "hydrogen_bonds_accepted": 1, "angle_from_the_leaving_atom": 106}, {"atoms": "Si2–O3", "group": "OH", "length_ang": 1.672, "bond_order": 0.73, "charge": -0.87, "hydrogen_bonds_accepted": 1, "angle_from_the_leaving_atom": 112}, {"atoms": "Si2–H15", "group": "H", "length_ang": 1.48, "bond_order": 0.89, "charge": -0.17, "angle_from_the_leaving_atom": 115}]}, {"point": "saddle 1", "what": "Between the two ends of its descents, Si2–O5 forms, H20 moves from O5 to O12 and H21 moves from O13 to O1.", "unstable_mode_per_cm": "288i", "that_mode_mostly_changes": ["O13–H21", "O1–H21"], "free_energy_at_25_C_kJ_per_mol": {"ωB97M-V": 50.3, "PBE0-D3(BJ)": 51.2, "r²SCAN-D4": 47.8, "LC-ωPBE-D3(BJ)": 49.9, "ωB97M-V in C-PCM": 48.0}, "energy_without_thermal_terms_by_ωB97M-V_kJ_per_mol": 14.2, "centre": "Si2", "centre's_charge": 1.26, "centre's_neighbours": [{"atoms": "Si2–Ge4", "group": "GeH₃, which leaves", "length_ang": 2.389, "bond_order": 0.93, "charge": 0.18}, {"atoms": "Si2–O1", "group": "OH₂", "length_ang": 1.741, "bond_order": 0.56, "charge": -0.76, "hydrogen_bonds_accepted": 0, "angle_from_the_leaving_atom": 104}, {"atoms": "Si2–O3", "group": "OH", "length_ang": 1.638, "bond_order": 0.79, "charge": -0.92, "hydrogen_bonds_accepted": 0, "angle_from_the_leaving_atom": 118}, {"atoms": "Si2–O5", "group": "OH(O)", "length_ang": 2.568, "bond_order": 0.11, "charge": -0.4, "hydrogen_bonds_accepted": 0, "angle_from_the_leaving_atom": 81}, {"atoms": "Si2–H15", "group": "H", "length_ang": 1.478, "bond_order": 0.86, "charge": -0.19, "angle_from_the_leaving_atom": 116}], "other_changing_bonds": [{"atoms": "O1–H21", "length_ang": 1.188, "bond_order": 0.43}, {"atoms": "O5–H20", "length_ang": 1.023, "bond_order": 0.66}, {"atoms": "O12–H20", "length_ang": 1.562, "bond_order": 0.18}, {"atoms": "O13–H21", "length_ang": 1.221, "bond_order": 0.4}], "other_imaginary_modes_counted_as_real_per_cm": ["9i"]}, {"point": "intermediate 1", "what": "an adduct", "molecules": "GeSiH₇SO₇⁻ + H₃O⁺ + 2 H₂O", "free_energy_at_25_C_kJ_per_mol": {"ωB97M-V": 43.1, "PBE0-D3(BJ)": 43.2, "r²SCAN-D4": 37.9, "LC-ωPBE-D3(BJ)": 46.4, "ωB97M-V in C-PCM": 54.3}, "energy_without_thermal_terms_by_ωB97M-V_kJ_per_mol": -20.3, "centre": "Si2", "centre's_charge": 1.21, "centre's_neighbours": [{"atoms": "Si2–Ge4", "group": "GeH₃, which leaves", "length_ang": 2.405, "bond_order": 0.9, "charge": 0.18}, {"atoms": "Si2–O1", "group": "OH₂", "length_ang": 2.143, "bond_order": 0.27, "charge": -0.71, "hydrogen_bonds_accepted": 0, "angle_from_the_leaving_atom": 86}, {"atoms": "Si2–O3", "group": "OH", "length_ang": 1.685, "bond_order": 0.69, "charge": -0.86, "hydrogen_bonds_accepted": 1, "angle_from_the_leaving_atom": 121}, {"atoms": "Si2–O5", "group": "O(O)", "length_ang": 1.759, "bond_order": 0.58, "charge": -0.55, "hydrogen_bonds_accepted": 0, "angle_from_the_leaving_atom": 87}, {"atoms": "Si2–H15", "group": "H", "length_ang": 1.473, "bond_order": 0.88, "charge": -0.18, "angle_from_the_leaving_atom": 123}]}, {"point": "saddle 2", "what": "Between the two ends of its descents, H27 moves from O13 to O3.", "unstable_mode_per_cm": "444i", "that_mode_mostly_changes": ["O13–H27", "O3–H27"], "free_energy_at_25_C_kJ_per_mol": {"ωB97M-V": 40.1, "PBE0-D3(BJ)": 38.2, "r²SCAN-D4": 32.5, "LC-ωPBE-D3(BJ)": 39.6, "ωB97M-V in C-PCM": 45.4}, "energy_without_thermal_terms_by_ωB97M-V_kJ_per_mol": -7.6, "note": "By ωB97M-V, with the thermal terms, it lies under a neighbouring minimum, and so is no barrier from that side.", "centre": "Si2", "centre's_charge": 1.23, "centre's_neighbours": [{"atoms": "Si2–Ge4", "group": "GeH₃, which leaves", "length_ang": 2.401, "bond_order": 0.9, "charge": 0.18}, {"atoms": "Si2–O1", "group": "OH₂", "length_ang": 1.939, "bond_order": 0.39, "charge": -0.72, "hydrogen_bonds_accepted": 0, "angle_from_the_leaving_atom": 89}, {"atoms": "Si2–O3", "group": "OH₂", "length_ang": 1.723, "bond_order": 0.61, "charge": -0.77, "hydrogen_bonds_accepted": 0, "angle_from_the_leaving_atom": 120}, {"atoms": "Si2–O5", "group": "O(O)", "length_ang": 1.777, "bond_order": 0.56, "charge": -0.56, "hydrogen_bonds_accepted": 0, "angle_from_the_leaving_atom": 88}, {"atoms": "Si2–H15", "group": "H", "length_ang": 1.474, "bond_order": 0.87, "charge": -0.19, "angle_from_the_leaving_atom": 127}], "other_changing_bonds": [{"atoms": "O3–H27", "length_ang": 1.197, "bond_order": 0.42}, {"atoms": "O13–H27", "length_ang": 1.214, "bond_order": 0.41}], "other_imaginary_modes_counted_as_real_per_cm": ["98i"]}, {"point": "intermediate 2", "what": "an adduct", "molecules": "GeSiH₈SO₇ + 3 H₂O", "free_energy_at_25_C_kJ_per_mol": {"ωB97M-V": 40.1, "PBE0-D3(BJ)": 39.0, "r²SCAN-D4": 34.4, "LC-ωPBE-D3(BJ)": 40.0, "ωB97M-V in C-PCM": 42.0}, "energy_without_thermal_terms_by_ωB97M-V_kJ_per_mol": -9.4, "centre": "Si2", "centre's_charge": 1.22, "centre's_neighbours": [{"atoms": "Si2–Ge4", "group": "GeH₃, which leaves", "length_ang": 2.4, "bond_order": 0.9, "charge": 0.19}, {"atoms": "Si2–O1", "group": "OH₂", "length_ang": 1.911, "bond_order": 0.41, "charge": -0.72, "hydrogen_bonds_accepted": 0, "angle_from_the_leaving_atom": 89}, {"atoms": "Si2–O3", "group": "OH₂", "length_ang": 1.745, "bond_order": 0.57, "charge": -0.73, "hydrogen_bonds_accepted": 0, "angle_from_the_leaving_atom": 120}, {"atoms": "Si2–O5", "group": "O(O)", "length_ang": 1.774, "bond_order": 0.56, "charge": -0.56, "hydrogen_bonds_accepted": 0, "angle_from_the_leaving_atom": 88}, {"atoms": "Si2–H15", "group": "H", "length_ang": 1.473, "bond_order": 0.88, "charge": -0.19, "angle_from_the_leaving_atom": 128}]}, {"point": "saddle 3", "what": "Between the two ends of its descents, Ge4–O5 forms, Si2–Ge4 breaks, O5–O6 breaks and H16 moves from O3 to O8.", "unstable_mode_per_cm": "486i", "that_mode_mostly_changes": ["O5–O6", "Ge4–O5"], "free_energy_at_25_C_kJ_per_mol": {"ωB97M-V": 79.7, "PBE0-D3(BJ)": 61.6, "r²SCAN-D4": 33.5, "LC-ωPBE-D3(BJ)": 94.7, "ωB97M-V in C-PCM": 85.7}, "energy_without_thermal_terms_by_ωB97M-V_kJ_per_mol": 34.4, "centre": "Si2", "centre's_charge": 1.33, "centre's_neighbours": [{"atoms": "Si2–Ge4", "group": "GeH₃(O), which leaves", "length_ang": 2.504, "bond_order": 0.69, "charge": 0.25}, {"atoms": "Si2–O1", "group": "OH₂", "length_ang": 1.83, "bond_order": 0.46, "charge": -0.72, "hydrogen_bonds_accepted": 0, "angle_from_the_leaving_atom": 91}, {"atoms": "Si2–O3", "group": "OH₂", "length_ang": 1.732, "bond_order": 0.57, "charge": -0.73, "hydrogen_bonds_accepted": 0, "angle_from_the_leaving_atom": 120}, {"atoms": "Si2–O5", "group": "O(Ge)(O)", "length_ang": 1.701, "bond_order": 0.67, "charge": -0.57, "hydrogen_bonds_accepted": 0, "angle_from_the_leaving_atom": 71}, {"atoms": "Si2–H15", "group": "H", "length_ang": 1.471, "bond_order": 0.87, "charge": -0.19, "angle_from_the_leaving_atom": 128}], "other_changing_bonds": [{"atoms": "O3–H16", "length_ang": 1.026, "bond_order": 0.63}, {"atoms": "Ge4–O5", "length_ang": 2.525, "bond_order": 0.19}, {"atoms": "O5–O6", "length_ang": 1.689, "bond_order": 0.68}, {"atoms": "O8–H16", "length_ang": 1.518, "bond_order": 0.18}], "other_imaginary_modes_counted_as_real_per_cm": ["18i"]}, {"point": "the products' complex", "molecules": "GeSiH₆O₃ + HSO₄⁻ + H₃O⁺ + 2 H₂O", "free_energy_at_25_C_kJ_per_mol": {"ωB97M-V": -472.2, "PBE0-D3(BJ)": -459.7, "r²SCAN-D4": -461.9, "LC-ωPBE-D3(BJ)": -472.0, "ωB97M-V in C-PCM": -468.7}, "energy_without_thermal_terms_by_ωB97M-V_kJ_per_mol": -534.8, "centre": "Si2", "centre's_charge": 1.68, "centre's_neighbours": [{"atoms": "Si2–Ge4", "group": "GeH₃(O), which leaves", "length_ang": 3.204, "bond_order": 0, "charge": 0.84}, {"atoms": "Si2–O1", "group": "OH", "length_ang": 1.628, "bond_order": 0.8, "charge": -0.92, "hydrogen_bonds_accepted": 0}, {"atoms": "Si2–O3", "group": "OH", "length_ang": 1.66, "bond_order": 0.7, "charge": -0.87, "hydrogen_bonds_accepted": 1}, {"atoms": "Si2–O5", "group": "O(Ge)", "length_ang": 1.636, "bond_order": 0.74, "charge": -0.96, "hydrogen_bonds_accepted": 1}, {"atoms": "Si2–H15", "group": "H", "length_ang": 1.469, "bond_order": 0.85, "charge": -0.2}], "imaginary_modes_counted_as_real_per_cm": ["21i"]}], "barrier": {"at_25_C_kJ_per_mol": {"ωB97M-V": 79.7, "PBE0-D3(BJ)": 61.6, "r²SCAN-D4": 47.8, "LC-ωPBE-D3(BJ)": 94.7, "ωB97M-V in C-PCM": 85.7}, "range_over_the_methods_kJ_per_mol": 46.9, "that_range_as_percent_of_ωB97M-V's_barrier": 59, "by_ωB97M-V_it_runs": "from the separate reactants to saddle 3", "its_parts_by_ωB97M-V_kJ_per_mol": {"energy_in_a_vacuum": 120.6, "the_continuum": -86.2, "zero_point_energy": -3.5, "thermal_enthalpy": 2.3, "minus_T_times_entropy": 46.5}, "the_same_rise_by_the_structures'_B3LYP-D4_kJ_per_mol": 52.0}, "rates": [{"celsius": 25, "barrier_by_ωB97M-V_kJ_per_mol": 79.7, "log10_of_the_rate_per_second_with_1_mol_per_L_of_etchant_with_its_parts_together": {"ωB97M-V": -1.2, "PBE0-D3(BJ)": 2.0, "r²SCAN-D4": 4.4, "LC-ωPBE-D3(BJ)": -3.8, "ωB97M-V in C-PCM": -2.2}}, {"celsius": 80, "barrier_by_ωB97M-V_kJ_per_mol": 89.3, "log10_of_the_rate_per_second_with_1_mol_per_L_of_etchant_with_its_parts_together": {"ωB97M-V": -0.3, "PBE0-D3(BJ)": 2.3, "r²SCAN-D4": 4.5, "LC-ωPBE-D3(BJ)": -2.6, "ωB97M-V in C-PCM": -1.2}}, {"celsius": 130, "barrier_by_ωB97M-V_kJ_per_mol": 98.1, "log10_of_the_rate_per_second_with_1_mol_per_L_of_etchant_with_its_parts_together": {"ωB97M-V": 0.2, "PBE0-D3(BJ)": 2.6, "r²SCAN-D4": 4.6, "LC-ωPBE-D3(BJ)": -1.7, "ωB97M-V in C-PCM": -0.6}}], "net_reaction": {"about": "That bond's reaction with the neutral reagent, between separate molecules in the continuum with no explicit water, each at 1 mol/L but for water, which is pure. The path's own products may differ from these, as by taking up water. Against eight measured equilibria, ωB97M-V's net reactions are 28 kJ/mol (109%) too favourable for the four in which HF replaces a borate's OH, and 6 (47%) off on average for the rest.", "smiles": "O=S(=O)(O)OO + O[SiH](O)[GeH3] >> O=S(=O)(O)O + O[SiH](O)[O][GeH3]", "free_energy_at_25_C_kJ_per_mol": {"ωB97M-V": -497.0, "PBE0-D3(BJ)": -475.6, "r²SCAN-D4": -480.7, "LC-ωPBE-D3(BJ)": -493.1, "CCSD(T)": -501.7, "ωB97M-V in C-PCM": -493.6}, "energy_without_thermal_terms_by_ωB97M-V_kJ_per_mol": -500.3}, "other_saddles_or_held_points": {"about": "These are the structures' own B3LYP-D4 energies, with no thermal terms, above the reactants' complex. None is on the paths above.", "list": [{"between": ["intermediate 1", "a side reaction's product"], "is_a_saddle": true, "energy_kJ_per_mol": 52.7, "changing_bonds_ang": ["O–Si 1.97", "Si–Ge 2.49", "Si–O 2.85", "Ge–O 2.56", "O–O 1.68"]}, {"between": ["the reactants' complex", "an adduct"], "is_a_saddle": true, "energy_kJ_per_mol": 81.1, "changing_bonds_ang": ["Si–O 2.06", "O–H 1.34", "O–H 1.12"]}, {"between": ["the reactants' complex", "the products' complex"], "is_a_saddle": true, "energy_kJ_per_mol": 87.4, "changing_bonds_ang": ["Si–Ge 2.49", "Si–O 1.85", "Ge–O 2.69", "O–O 1.57", "O–H 1.43", "O–H 1.49", "O–H 1.06", "O–H 1.04"]}]}, "starts_in_the_search": 8009, "series": ["Si–GeH₃, with H or OH on the centre, in which what changes is the number of OH groups on the centre", "SiH(OH)₂–GeH₃ with each etchant"], "structures_ang": {"the separate cluster": ["O -0.442 -1.701 1.087", "Si 0.398 -0.875 -0.080", "O 1.960 -0.558 0.377", "Ge -0.744 1.148 -0.652", "H -0.823 -1.207 1.831", "H 0.532 -1.844 -1.187", "H 2.138 0.203 0.952", "H -0.826 2.081 0.575", "H -0.011 1.902 -1.780", "H -2.182 0.850 -1.123"], "the reactants' complex": ["O 1.545 1.155 0.371", "Si 0.275 1.735 1.275", "O -0.948 0.597 1.275", "Ge -0.395 3.788 0.262", "O 1.011 0.666 -2.217", "O 0.313 -0.582 -2.047", "S -1.313 -0.381 -2.326", "O -1.731 -1.766 -2.171", "O -1.443 0.155 -3.661", "O -1.796 0.517 -1.284", "O -0.166 -1.875 1.727", "O 2.323 -1.400 1.021", "O -1.388 -3.319 0.072", "H -0.653 -2.495 1.034", "H 0.671 1.837 2.698", "H -1.394 0.494 0.396", "H 0.627 4.893 0.594", "H -1.774 4.219 0.795", "H -0.475 3.632 -1.267", "H 1.239 0.895 -1.270", "H 1.936 0.284 0.636", "H -0.533 -0.940 1.610", "H 0.808 -1.812 1.469", "H 2.996 -1.534 1.709", "H 2.646 -1.886 0.244", "H -1.517 -2.787 -0.749", "H -0.866 -4.092 -0.197"], "saddle 1": ["O 2.389 -1.506 1.961", "Si 1.252 -0.616 0.989", "O 0.301 -1.904 0.641", "Ge 2.589 0.310 -0.762", "O -0.591 0.665 -0.260", "O -0.786 0.315 -1.642", "S -2.177 -0.587 -1.785", "O -3.271 0.282 -1.382", "O -2.114 -0.892 -3.197", "O -1.986 -1.720 -0.890", "O -3.165 3.049 -1.891", "O -0.865 3.225 -0.463", "O 1.967 -3.560 3.148", "H 3.225 -1.100 2.245", "H 0.664 0.345 1.945", "H -0.524 -1.798 0.117", "H 2.268 -0.383 -2.100", "H 2.325 1.819 -0.909", "H 4.088 0.101 -0.457", "H -0.668 1.685 -0.288", "H 2.164 -2.515 2.548", "H -3.310 2.089 -1.755", "H -3.953 3.478 -1.524", "H -1.730 3.279 -0.947", "H -1.017 3.659 0.391", "H 1.209 -3.459 3.752", "H 1.718 -4.259 2.516"], "intermediate 1": ["O 2.287 -0.388 1.253", "Si 1.392 0.519 -0.471", "O 0.739 -1.015 -0.716", "Ge 0.398 2.073 1.073", "O 0.550 1.393 -1.744", "O 0.710 0.788 -3.072", "S -0.773 0.282 -3.609", "O -1.199 -0.725 -2.627", "O -1.632 1.445 -3.637", "O -0.393 -0.265 -4.893", "O 0.330 -0.892 3.143", "O -2.614 -0.422 -0.176", "O -0.911 -1.863 1.056", "H 2.769 -1.208 1.051", "H 2.787 0.613 -0.935", "H 0.089 -1.051 -1.457", "H -0.993 1.554 1.495", "H 1.246 2.243 2.350", "H 0.210 3.461 0.432", "H -2.200 -0.434 -1.068", "H 1.666 -0.615 1.990", "H 0.494 -1.496 3.886", "H 0.002 -0.068 3.540", "H -1.679 -1.279 0.681", "H -2.530 0.497 0.127", "H -0.582 -1.487 1.934", "H -0.160 -1.662 0.395"], "saddle 2": ["O 1.297 -0.029 1.101", "Si 0.639 0.866 -0.488", "O -0.426 -0.470 -0.703", "Ge -0.031 2.708 0.899", "O -0.002 1.769 -1.878", "O 0.261 1.072 -3.146", "S -1.174 0.683 -3.871", "O -1.863 -0.182 -2.906", "O -1.872 1.925 -4.122", "O -0.676 -0.006 -5.044", "O 2.492 -2.287 0.549", "O -0.471 -0.651 3.045", "O -1.124 -2.114 0.917", "H 1.785 -0.897 0.930", "H 1.981 0.633 -1.050", "H -1.043 -0.427 -1.487", "H -0.898 3.750 0.168", "H -0.835 2.176 2.106", "H 1.217 3.426 1.455", "H -1.044 0.092 3.299", "H 0.687 -0.191 1.871", "H 3.241 -2.517 1.122", "H 1.866 -3.023 0.650", "H -2.071 -2.305 0.811", "H -0.149 -1.036 3.876", "H -1.012 -1.670 1.803", "H -0.776 -1.294 0.092"], "intermediate 2": ["O 1.258 -0.003 1.112", "Si 0.547 0.903 -0.413", "O -0.447 -0.506 -0.684", "Ge -0.245 2.651 1.029", "O -0.193 1.779 -1.766", "O 0.097 1.147 -3.062", "S -1.319 0.671 -3.770", "O -1.906 -0.288 -2.823", "O -2.127 1.857 -3.948", "O -0.801 0.072 -4.981", "O 2.743 -2.085 0.618", "O -0.342 -0.774 3.103", "O -0.968 -2.305 0.929", "H 1.849 -0.804 0.921", "H 1.883 0.767 -1.016", "H -1.084 -0.495 -1.464", "H -1.184 3.649 0.327", "H -1.001 2.026 2.221", "H 0.959 3.434 1.596", "H -0.944 -0.072 3.401", "H 0.685 -0.236 1.898", "H 3.600 -1.851 0.226", "H 2.317 -2.659 -0.040", "H -1.897 -2.575 0.850", "H 0.069 -1.130 3.908", "H -0.880 -1.879 1.816", "H -0.670 -1.295 0.011"], "saddle 3": ["O 0.957 0.180 1.351", "Si 0.415 0.910 -0.237", "O -0.279 -0.606 -0.708", "Ge -0.967 2.616 0.969", "O -0.451 1.830 -1.375", "O -0.152 1.432 -2.989", "S -1.458 0.762 -3.602", "O -1.696 -0.468 -2.809", "O -2.560 1.701 -3.486", "O -1.046 0.472 -4.967", "O 2.722 -1.754 1.269", "O -0.800 -0.551 3.066", "O 0.436 -2.829 0.154", "H 1.693 -0.515 1.338", "H 1.804 1.048 -0.702", "H -0.866 -0.629 -1.548", "H -2.467 2.308 0.820", "H -0.575 2.470 2.459", "H -0.683 4.061 0.528", "H -1.413 -1.202 2.687", "H 0.256 -0.116 2.041", "H 3.079 -2.033 2.128", "H 3.494 -1.606 0.698", "H 0.575 -3.473 -0.559", "H -1.354 0.214 3.291", "H 1.326 -2.655 0.542", "H 0.010 -1.566 -0.360"], "the products' complex": ["O -0.527 -0.791 2.184", "Si -1.534 -0.978 0.918", "O -1.816 0.556 0.350", "Ge -1.122 -3.595 -0.884", "O -0.904 -1.845 -0.319", "O 1.075 2.991 0.099", "S 0.759 2.660 1.489", "O -0.825 2.643 1.618", "O 1.180 3.664 2.442", "O 1.209 1.297 1.835", "O 0.181 1.754 -2.172", "O 2.726 -0.224 0.136", "O 0.987 -0.607 -1.672", "H 0.159 -0.084 2.135", "H -2.756 -1.629 1.408", "H -2.098 0.691 -0.569", "H -2.458 -4.052 -0.291", "H -1.122 -3.477 -2.409", "H 0.089 -4.348 -0.324", "H 0.433 2.241 -1.351", "H -1.230 1.892 1.085", "H 0.625 0.333 -1.912", "H -0.786 1.819 -2.226", "H 2.265 0.381 0.765", "H 3.506 0.263 -0.173", "H 1.737 -0.460 -0.968", "H 0.248 -1.095 -1.192"]}, "run_times": ["search by a learned potential (OrbMol-v2) plus a model of solvation (27 atoms): 790 s on 32 vCPUs (AMD EPYC).", "convergence of saddles, with the descents to their ends, by B3LYP-D4 in C-PCM water, in PySCF, 10 runs (27 atoms): 592 to 5,625 s each on 16 vCPUs (AMD EPYC, Intel Xeon).", "relaxation of the lowest candidates by B3LYP-D4 in C-PCM water, in PySCF, 7 runs (27 atoms): 64 to 929 s each on 16 vCPUs (AMD EPYC, Intel Xeon).", "vibrations by B3LYP-D4 in C-PCM water, in PySCF, 7 runs (27 atoms): 462 to 1,039 s each on 32 vCPUs (AMD EPYC, Intel Xeon).", "def2-TZVPD single points in PySCF, in four functionals in SMD water, and in ωB97M-V also in C-PCM and a vacuum, 11 runs (27 atoms): 623 to 841 s each on 8 vCPUs (AMD EPYC, Intel Xeon).", "search by a learned potential (OrbMol-v2) plus a model of solvation, 3 runs (7 to 10 atoms): 141 to 215 s each on 4 vCPUs (AMD EPYC).", "relaxation of the lowest candidates by B3LYP-D4 in C-PCM water, in PySCF, 4 runs (7 to 11 atoms): 51 to 210 s each on 4 vCPUs (AMD EPYC).", "vibrations by B3LYP-D4 in C-PCM water, in PySCF, 4 runs (7 to 11 atoms): 86 to 218 s each on 4 vCPUs (AMD EPYC).", "search by a learned potential (OrbMol-v2) plus a model of solvation, 2 runs (11 to 17 atoms): 77 to 750 s each on 16 vCPUs (AMD EPYC).", "relaxation of the lowest candidates by B3LYP-D4 in C-PCM water, in PySCF (17 atoms): 199 s on 8 vCPUs (AMD EPYC).", "vibrations by B3LYP-D4 in C-PCM water, in PySCF (17 atoms): 281 s on 16 vCPUs (AMD EPYC).", "def2-TZVPD single points in PySCF, in four functionals in SMD water, and in ωB97M-V also in C-PCM and a vacuum, 5 runs (7 to 17 atoms): 83 to 347 s each on 4 vCPUs (AMD EPYC)."]}